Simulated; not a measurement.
{"formula": "Sr3P4O13", "space_group": "P-1", "property": "Seebeck coefficient against doping and temperature", "of": {"carriers": "electrons"}, "method": {"name": "Boltzmann equation at a constant relaxation time, on HSE06's bands with spin–orbit coupling, as our own script fitted them to its levels and r²SCAN's", "program": "The DFT code and BoltzTraP2 26.3.1", "known_error": "In our only tests with gaps over 1 eV in r²SCAN, on three oxides and TiCoSb, whose gaps reach 2.2 eV, it fell short of all 14 measured coefficients, typically by a third. Our checks add no k-points between the lines that a note describes, so a value can occasionally be off by several times what they show, above all where many bands cross near an edge, as in a supercell."}, "notes": ["Each mass is that of one parabolic band with as many electrons and the same conductivity or Seebeck coefficient.", "The values without an axis are for grains of all orientations side by side. In so low a symmetry the axes are the conductivity's principal ones, which are found anew at each doping and temperature.", "While one sign of carrier conducts, the coefficient depends on how the relaxation time changes with energy, and not on its length. The second set of values has scattering in proportion to the density of states, which in doped crystals missed measurements by more, nearly always falling short, and sometimes had the wrong sign.", "The highest power factor is sought among the dopings of 10¹⁷ to 10²¹ per cm³ that give the coefficient the carriers' own sign, and leave the Fermi level within 0.5 eV of the gap.", "Doping only moves the Fermi level in the static crystal's bands, which is crude at 10²¹ per cm³. Phonon drag and polarons are left out, and whether the crystal can be so doped or so heated isn't calculated.", "The remaining notes are on the crystal's structure and ground state.", "The gap in r²SCAN is typically 20 to 30% too narrow, by our tests."], "caution": "Some of these results are doubtful; see the notes after them.", "structure": {"cell": {"a": 7.285, "b": 7.732, "c": 10.184, "alpha": 102.32, "beta": 103.46, "gamma": 94.49}, "sites": [["Sr", "2i", 0.2074, 0.2173, 0.1374], ["Sr", "2i", 0.2528, 0.0223, 0.7591], ["Sr", "2i", 0.2852, 0.7703, 0.376], ["P", "2i", 0.1365, 0.4612, 0.86], ["P", "2i", 0.1698, 0.1914, 0.4884], ["P", "2i", 0.3249, 0.8111, 0.0241], ["P", "2i", 0.361, 0.538, 0.6545], ["O", "2i", 0.0273, 0.1799, 0.5737], ["O", "2i", 0.0442, 0.4864, 0.2141], ["O", "2i", 0.095, 0.129, 0.3325], ["O", "2i", 0.1248, 0.2821, 0.8936], ["O", "2i", 0.1635, 0.9003, 0.9521], ["O", "2i", 0.2349, 0.6027, 1.002], ["O", "2i", 0.2395, 0.4049, 0.5157], ["O", "2i", 0.2935, 0.4669, 0.7743], ["O", "2i", 0.3163, 0.7202, 0.6418], ["O", "2i", 0.3464, 0.1065, 0.5433], ["O", "2i", 0.3772, 0.8851, 0.181], ["O", "2i", 0.4332, 0.4865, 0.3181], ["O", "2i", 0.4948, 0.808, 0.9633]], "relaxed_in": "r²SCAN", "starting_structure": "a measured one from the Crystallography Open Database"}, "values": {"net_doping_per_cm3": [1e+18, 1e+19, 1e+20, 1e+21], "seebeck_coefficient_microvolt_per_K": {"300 K": [-399, -209, -67, null], "600 K": [-490, -294, -121, null], "900 K": [-543, -346, -163, null]}, "seebeck_coefficient_with_scattering_by_density_of_states_microvolt_per_K": {"300 K": [-354, -168, -43, null], "600 K": [-443, -249, -86, null], "900 K": [-494, -298, -121, null]}, "seebeck_coefficient_by_axis_microvolt_per_K": {"best conducting": {"300 K": [-399, -209, -67, null], "600 K": [-490, -295, -122, null], "900 K": [-544, -347, -164, null]}, "second": {"300 K": [-399, -209, -66, null], "600 K": [-490, -294, -121, null], "900 K": [-543, -346, -162, null]}, "third": {"300 K": [-399, -209, -66, null], "600 K": [-490, -294, -121, null], "900 K": [-543, -346, -163, null]}}, "conductivity_over_relaxation_time_1e18_per_ohm_m_s": {"300 K": [0.058, 0.57, 5.5, null], "600 K": [0.056, 0.56, 5.4, null], "900 K": [0.055, 0.55, 5.3, null]}, "conductivity_over_relaxation_time_by_axis_1e18_per_ohm_m_s": {"best conducting": {"300 K": [0.06, 0.59, 5.7, null], "600 K": [0.058, 0.58, 5.7, null], "900 K": [0.057, 0.57, 5.6, null]}, "second": {"300 K": [0.059, 0.59, 5.7, null], "600 K": [0.058, 0.57, 5.6, null], "900 K": [0.056, 0.56, 5.5, null]}, "third": {"300 K": [0.054, 0.54, 5.2, null], "600 K": [0.053, 0.53, 5.1, null], "900 K": [0.051, 0.51, 5.0, null]}}, "fermi_level_above_the_conduction_band_bottom_eV": {"300 K": [-0.05, 0.02, 0.16, null], "600 K": [-0.16, -0.04, 0.14, null], "900 K": [-0.29, -0.11, 0.12, null]}, "conductivity_mass_in_electron_masses": {"300 K": [0.49, 0.49, 0.51, null], "600 K": [0.5, 0.5, 0.52, null], "900 K": [0.51, 0.52, 0.53, null]}, "seebeck_mass_in_electron_masses": {"300 K": [0.48, 0.48, 0.49, null], "600 K": [0.49, 0.49, 0.49, null], "900 K": [0.49, 0.49, 0.49, null]}, "highest_power_factor_over_relaxation_time_1e10_W_per_m_K2_s": {"300 K": 2.9, "600 K": 8.1, "900 K": 14}, "doping_at_that_power_factor_per_cm3": {"300 K": 3e+19, "600 K": 8e+19, "900 K": 1e+20}, "seebeck_coefficient_at_that_power_factor_microvolt_per_K": {"300 K": -132, "600 K": -134, "900 K": -137}, "gap_of_these_bands_eV": 7.25}, "ground_state": {"method": "r²SCAN", "program": "dft", "energy_above_hull_meV_per_atom": 0, "magnetic_order": "none"}, "notes_on_the_results": {"notes": ["The bands are r²SCAN's, corrected by a fit to HSE06's own levels at 37 k-points. Near the edges the fit misses a point that is left out of it by about 2 meV, on average.", "The bands have a gap of 7.25 eV, against a gap of 6.14 eV in r²SCAN with spin–orbit coupling.", "Within 0.3 eV of their bottom, the conduction bands have minima at Γ (one valley).", "The sums count the calculated bands' states within 1.2 eV of the band edges, with BoltzTraP2's limit on the Fermi function's argument (fd._FD_XMAX) set to 60. For the second set, our script finds the mean squared velocity at each energy in bins of 0.005 meV, on up to eight randomly shifted k-meshes.", "BoltzTraP2 interpolated the bands from 484 k-points that symmetry leaves distinct, and misses further points near the edges by about 1 meV. The crystal's lattice planes lie up to 9.6 Å apart, so each k-point near a band edge was put on a line of 12 across the zone, at right angles to those planes. As a check, the sums were repeated with lines of half as many, and with a Fourier series that is smoother from one line to the next, each time with other random shifts. That changes the given tables of Seebeck coefficients and conductivities by 5% or less, with a coefficient's size taken as at least 86 μV/K and at most 500.", "A null Seebeck coefficient at one doping is where the Fermi level would lie over 0.5 eV beyond the gap, which wasn't calculated."]}, "run_times": {"this_property": ["r²SCAN+SOC single point with band energies, 5 runs (40 atoms, 24 k-points): from 43 s (bands at 7 k-points) to 2.1 min (bands at 53 k-points) on 16 vCPUs (AMD EPYC), summing to 7.4 min.", "Gaussian-process model of a hybrid's correction to the bands, 3 runs: 1 s each on 4 vCPUs (AMD EPYC), summing to 3 s.", "HSE06+SOC single point with band energies, 5 runs (40 atoms, 12 k-points, bands at 6 k-points, light settings): 3.5 to 7.0 min each on 8 vCPUs (AMD EPYC), summing to 28 min.", "r²SCAN+SOC single point with band energies, 6 runs (40 atoms, 24 k-points): from 2.2 min to 6.1 min (both of those: bands at 60 k-points) on 16 vCPUs (Intel Xeon), summing to 21 min.", "BoltzTraP2, band interpolation and Boltzmann transport, 3 runs (40 atoms, 20 bands): from 31 s (484 irreducible k-points) to 35 s (259 irreducible k-points) on 4 vCPUs, summing to 1.7 min.", "BoltzTraP2, band interpolation and search for valleys (40 atoms, 20 bands, 128 irreducible k-points): 4 s on 4 vCPUs (Intel Xeon).", "Together these used 12 vCPU-hours."]}}